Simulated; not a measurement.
{"formula": "GeSi", "space_group": "C2/m", "property": "refractive index and optical absorption", "method": {"name": "r²SCAN by independent particles, moved to HSE06's gap, without excitons, local fields, phonons or spin–orbit coupling", "program": "dft", "known_error": "In our tests on 54 crystals with direct gaps over 1.2 eV, it missed the refractive index measured below the gap by 3% on average, while Abbe numbers were about a quarter too high, and absorption near the edge was often only half the measured."}, "notes": ["The onsets share the error of HSE06's gap. In our tests on 150 semiconductors to which it gave 1 to 4 eV, HSE06 missed the measured gap by 0.3 eV on average, and was up to about 1 eV too narrow in ionic ones."], "caution": "Some of these results are doubtful; see the notes after them.", "structure": {"cell": {"a": 17.648, "b": 3.922, "c": 7.619, "beta": 90.57}, "sites": [["Ge", "4i", 0.0579, 0, 0.4107], ["Ge", "4i", 0.2999, 0, 0.254], ["Ge", "4i", 0.3698, 0, 0.9812], ["Si", "4i", 0.0565, 0, 0.083], ["Si", "4i", 0.2781, 0, 0.7481], ["Si", "4i", 0.3677, 0, 0.5248]], "relaxed_in": "r²SCAN", "starting_structure": "a calculated one from the Open Quantum Materials Database"}, "values": {"refractive_index_at_long_wavelengths": 3.55, "electronic_permittivity": 12.6, "refractive_index_at_589_nm": 4.43, "refractive_index_at_589_nm_by_polarisation": {"along b": 4.09, "nearly perpendicular to the bc plane": 4.31, "at 3° from c": 4.86}, "birefringence_at_long_wavelengths": 0.173, "birefringence_at_589_nm": 0.772, "abbe_number": null, "onset_of_direct_absorption_at_1_per_μm_eV": 1.86, "onset_above_band_gap_eV": 0.51, "onset_of_direct_absorption_at_10_per_μm_eV": 2.24, "direct_absorption_at_589_nm_per_μm": 5.0, "efficiency_of_an_ideal_solar_cell_0.5_μm_thick_by_direct_absorption_percent": 18.8}, "ground_state": {"method": "r²SCAN", "program": "dft", "energy_above_hull_meV_per_atom": 58, "magnetic_order": "none"}, "notes_on_the_results": {"notes": ["Every transition is moved up by 0.32 eV, which makes the least direct gap 1.54 eV, as in HSE06. The band gap in HSE06 is 1.35 eV, and without phonons nothing is absorbed between the two.", "The transition across r²SCAN's least direct gap, at Γ, is weak: its Kane energy 2|p|²/m is 0.20 eV, as a mean over polarisations. The first transition at that point whose mean Kane energy is 1 eV or more lies 0.64 eV higher.", "Direct absorption that is under 1 per μm, but can still matter in a thick piece, begins at the least direct gap of 1.54 eV.", "Some polarisation reaches 1 per μm at 1.76 eV, and at 2.01 eV all of them do, a spread of 0.25 eV. The first polarisation lies along b and the last at 35° from a, 90° apart.", "Up to 9 eV, the mean ε₂, smoothed by 0.1 eV, has a peak of 28 at 4.2 eV.", "Light of 589 nm lies above the direct gap, so the index there is the real part of a complex one, which we haven't tested and which can change fast with the wavelength. The mean index rises by 0.4846 from 656 to 486 nm, for an Abbe number of 7.1, which doesn't count, since the crystal absorbs at or near those wavelengths.", "Sunlight (AM1.5G) offers 34.7 mA/cm² above the band gap of 1.35 eV, of which a film 500 nm thick on a mirror, with no reflection at its front, absorbs 19.7 by direct transitions. With only the radiative loss of a perfect absorber with that gap, a film's efficiency would be 18.8%.", "The remaining notes are on the crystal's structure and ground state.", "Another structure of this formula, one from the Materials Project in space group P2_1, lies 50 meV per atom below the crystal.", "At its size, the gap in r²SCAN is typically 20 to 40% too narrow, by our tests, and can be under half the real one."]}, "run_times": {"this_property": ["HSE06 single point with band energies (12 atoms, 80 k-points, bands at 8 k-points): 26 s on 16 vCPUs (AMD EPYC).", "r²SCAN single point with independent-particle optics (12 atoms, 80 k-points, 40-point k-mesh for the optics, 104 bands, k·p interpolation between the k-points): 45 s on 4 vCPUs (AMD EPYC).", "r²SCAN single point with independent-particle optics (12 atoms, 80 k-points, 1 k-point for the optics, 18 empty bands): 16 s on 4 vCPUs (AMD EPYC).", "Together these used 11 vCPU-minutes."]}}